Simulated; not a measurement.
{"material": "amorphous SiO₂/largely crystalline HfO₂ with an oxide layer of 50% Ga and 50% Mo", "family": "dipole layers between amorphous silica and largely crystalline hafnia", "design": {"dopant": "Ga", "codopant": "Mo", "share": 50}, "added_cations_1e14_per_cm2": {"Ga": 3.63, "Mo": 3.63}, "method": "Learned potentials made this structure. NEP89 quenched the two films, and PET-MAD relaxed them, and then, with every mass set to 25 u, melted the middle of the stack at 5000 K, held it at 3200 K for 4.5 ps, cooled it to 1400 K in 9 ps and then to 100 K, and relaxed it. r²SCAN at 500 eV (PAW, Γ point, dipole correction) then relaxed it for up to 12 steps, towards 0.12 eV/Å. Atoms tagged 0 stayed where the potentials put them, and those tagged 2 moved as one body. The undoped stacks' and crystalline oxides' values were calculated beforehand in the DFT code, with the same PAW files. A threshold shift is the vacuum step of a blank, which is the same stack with a layer of HfO₂, less this stack's.", "check_against_measurements": "This method missed its check: for six elements, differences between mean shifts were 0.32 V off, where 0.25 was allowed and predicting no change gives 0.44. That supports a large change's direction, and not its size. The other quantities are unchecked. No measured shift was compared for Ga. No measured shift was compared for Mo.", "limits": "There is no silicon channel, gate metal or fixed charge, and the layer was put at the interface by hand. The potentials have no explicit long-range electrostatics. PET-MAD's energies favour large dipoles more than r²SCAN's do, so it probably exaggerates differences between layers. The slab's free faces can set its gap. The melt's height is fixed by an assumed volume for each oxide, which the added thickness mostly repeats.", "note": "This is one small glass. Its step scatters from glass to glass by 0.6 to 1.2 V, depending on the layer, so only the mean of many is a prediction. A state's shares are as the DFT code divides it among the atoms, and another division would give other shares.", "zero_of_the_shifts": "The blank only adds HfO₂ to HfO₂, which should shift nothing, yet its vacuum step lies 0.26 ± 0.05 V from that of the stack with no layer, for an unknown cause. So the zero of these shifts is unsure by about that much, and those from the blank were mostly more negative than the measured ones.", "threshold_shift_of_all_cells_V": {"mean": -0.004, "standard_error": 0.075, "cells": 128, "mean_from_the_stack_with_no_layer": 0.261}, "r2SCAN": {"vacuum_step_hafnia_less_silica_eV": -2.527, "slab_gap_eV": 1.406, "highest_filled_state_shares": {"Si": 0.03, "O": 0.95, "Hf": 0.0, "Mo": 0.0, "Ga": 0.02}, "lowest_empty_state_shares": {"Si": 0.0, "O": 0.37, "Hf": 0.04, "Mo": 0.58, "Ga": 0.0}, "threshold_shift_V": 1.675, "largest_force_left_eV_per_angstrom": 0.089, "dopants": {"Ga": {"effective_coordination_number": 3.85, "oxygen_bond_angstrom": 1.861, "share_of_its_oxygens_on_Si": 0.47, "share_of_its_oxygens_on_Hf": 0.4}, "Mo": {"effective_coordination_number": 4.18, "oxygen_bond_angstrom": 1.799, "share_of_its_oxygens_on_Si": 0.0, "share_of_its_oxygens_on_Hf": 0.78}}, "Si_O_Si_bridges": 44, "oxygens_on_one_Si": 8, "O_O_bonds": 0}, "structure_from_the_learned_potentials": {"cell_angstrom": [10.5, 10.5, 30.0], "elements": "Si O Si O O O O O O Si O O O O Si Si O Si O Si O O O O Si O Si Si O O Si O O Si Si Si O O O Si O Si O O O Si Si Si Si O O O O O O O O O O O Si Si O O Si O O Si O O O O O O O Hf Hf O O Hf O O O Hf O O Hf O Hf O O Hf O Hf O O Hf Hf O O Hf O O Hf O O O O Hf Hf Hf O O O O O Hf O Hf O O O O O O O O Hf Hf O O O Hf Hf Hf O O O O O O Hf Hf O Mo Ga O O O O O O O O O O Mo Ga O O O Ga Mo Mo Ga O O O O O", "tags": "00010100001101010001111001111001111101100101001000011001000111011110001111212111112121212121211111221211212122221112212222211211122122121222122211111111111111111111111111", "positions_angstrom": [[9.522, 5.212, 6.58], [1.116, 10.161, 7.79], [8.882, 2.516, 6.573], [10.191, 6.637, 18.988], [2.77, 6.05, 5.747], [6.029, 2.31, 11.049], [8.828, 3.955, 5.796], [6.67, 3.954, 9.146], [2.35, 8.626, 5.865], [1.227, 9.735, 6.2], [0.632, 7.756, 12.815], [9.889, 5.329, 12.554], [7.623, 1.512, 6.306], [4.25, 8.406, 10.104], [9.323, 7.994, 6.519], [3.345, 4.433, 9.334], [2.025, 3.406, 5.485], [4.542, 7.228, 9.03], [2.175, 1.933, 7.535], [2.842, 9.225, 10.265], [8.283, 1.089, 10.854], [0.896, 1.767, 9.803], [2.483, 2.059, 12.057], [5.944, 7.46, 8.212], [6.15, 8.318, 6.832], [5.013, 6.938, 15.51], [10.025, 6.855, 12.032], [0.03, 8.142, 9.49], [2.889, 0.164, 9.507], [8.635, 5.38, 7.947], [1.447, 2.0, 6.078], [7.256, 9.26, 10.889], [6.182, 7.824, 13.068], [7.505, 8.568, 12.375], [9.382, 3.98, 11.827], [1.479, 2.744, 11.002], [1.71, 0.561, 5.357], [4.208, 3.098, 9.492], [8.166, 9.465, 13.546], [3.375, 7.465, 6.315], [9.518, 6.581, 5.737], [7.293, 1.871, 11.941], [7.717, 8.217, 6.412], [4.241, 5.763, 9.683], [3.365, 7.484, 7.941], [2.111, 4.739, 6.461], [1.677, 8.97, 13.147], [8.258, 4.146, 8.922], [6.875, 0.624, 7.472], [3.033, 4.495, 7.756], [9.944, 7.774, 8.025], [6.617, 1.125, 13.167], [0.167, 3.018, 11.902], [5.924, 9.937, 6.924], [8.842, 2.826, 8.171], [9.738, 9.459, 10.048], [4.935, 7.755, 5.86], [0.576, 4.932, 6.959], [10.242, 9.147, 5.831], [1.609, 8.388, 9.638], [8.297, 10.202, 9.997], [5.738, 2.695, 9.537], [5.98, 1.523, 8.464], [10.313, 6.853, 10.437], [6.245, 7.687, 14.696], [9.001, 4.34, 10.31], [8.524, 7.37, 12.148], [1.67, 0.915, 8.688], [10.326, 1.927, 6.201], [8.086, 10.448, 8.317], [2.066, 4.121, 10.299], [7.532, 6.878, 15.248], [4.953, 3.655, 20.979], [4.671, 9.037, 20.491], [1.363, 4.688, 24.638], [6.56, 2.377, 17.082], [8.368, 6.133, 23.108], [9.034, 9.907, 16.575], [8.154, 4.654, 17.594], [9.947, 8.033, 20.497], [0.083, 4.129, 19.771], [1.359, 1.638, 20.872], [6.611, 2.298, 22.632], [9.949, 2.316, 20.487], [1.356, 2.245, 24.575], [3.455, 3.357, 16.553], [3.112, 3.54, 24.214], [1.535, 6.316, 20.928], [6.613, 3.547, 24.219], [1.245, 8.993, 20.931], [4.866, 9.939, 24.635], [3.21, 2.367, 20.481], [10.11, 7.54, 22.617], [2.842, 8.0, 20.669], [8.352, 1.129, 21.041], [6.705, 5.936, 19.552], [6.679, 2.25, 20.521], [3.003, 1.406, 16.711], [6.616, 10.267, 22.821], [8.369, 9.945, 24.632], [6.466, 7.825, 20.407], [3.116, 5.011, 22.823], [2.701, 7.242, 18.764], [4.99, 10.414, 18.845], [10.112, 10.266, 22.811], [3.024, 4.175, 19.5], [3.111, 2.29, 22.627], [3.289, 1.138, 18.816], [4.866, 0.882, 23.112], [10.116, 8.794, 24.201], [1.364, 0.879, 23.1], [10.105, 2.294, 22.621], [8.094, 8.842, 20.264], [5.87, 9.31, 15.12], [8.555, 6.445, 21.027], [8.364, 2.252, 24.584], [4.866, 6.13, 23.111], [3.637, 9.522, 16.943], [3.117, 8.793, 24.205], [6.626, 7.546, 22.626], [3.12, 7.539, 22.622], [3.118, 10.263, 22.814], [4.86, 4.691, 24.643], [2.79, 8.513, 14.262], [6.66, 1.004, 18.847], [1.365, 7.497, 24.57], [4.878, 1.108, 20.839], [1.445, 5.474, 19.022], [8.747, 5.182, 19.388], [8.376, 7.502, 24.583], [6.615, 5.018, 22.829], [5.032, 1.168, 16.943], [8.364, 0.886, 23.106], [1.365, 6.125, 23.104], [4.096, 7.592, 17.307], [4.859, 2.248, 24.588], [0.806, 4.524, 17.2], [4.871, 7.498, 24.581], [8.365, 4.696, 24.639], [10.115, 5.012, 22.818], [4.675, 6.342, 20.877], [6.621, 8.795, 24.211], [10.111, 3.542, 24.21], [1.367, 9.939, 24.625], [0.416, 4.165, 15.472], [7.292, 0.178, 14.547], [5.648, 8.38, 18.388], [10.397, 9.368, 18.876], [0.931, 10.335, 13.597], [9.546, 1.599, 18.58], [1.206, 2.58, 14.941], [8.138, 3.175, 12.477], [6.051, 4.168, 15.955], [9.148, 4.283, 15.162], [1.1, 5.403, 14.594], [4.692, 5.567, 17.978], [4.147, 4.865, 15.766], [1.884, 1.368, 13.609], [8.228, 3.583, 20.5], [2.929, 6.041, 16.362], [2.57, 9.374, 11.838], [3.986, 9.634, 14.991], [10.103, 0.1, 17.683], [5.081, 4.954, 19.609], [7.689, 5.206, 15.92], [3.858, 4.652, 14.137], [7.612, 1.43, 15.823], [3.345, 0.855, 14.787], [1.162, 0.59, 16.905], [6.046, 3.477, 18.859]]}, "structure_after_r2SCAN": {"cell_angstrom": [10.5, 10.5, 30.0], "elements": "Si O Si O O O O O O Si O O O O Si Si O Si O Si O O O O Si O Si Si O O Si O O Si Si Si O O O Si O Si O O O Si Si Si Si O O O O O O O O O O O Si Si O O Si O O Si O O O O O O O Hf Hf O O Hf O O O Hf O O Hf O Hf O O Hf O Hf O O Hf Hf O O Hf O O Hf O O O O Hf Hf Hf O O O O O Hf O Hf O O O O O O O O Hf Hf O O O Hf Hf Hf O O O O O O Hf Hf O Mo Ga O O O O O O O O O O Mo Ga O O O Ga Mo Mo Ga O O O O O", "tags": "00010100001101010001111001111001111101100101001000011001000111011110001111212111112121212121211111221211212122221112212222211211122122121222122211111111111111111111111111", "positions_angstrom": [[9.522, 5.212, 6.58], [1.116, 10.161, 7.79], [8.882, 2.516, 6.573], [9.915, 6.636, 18.683], [2.77, 6.05, 5.747], [6.033, 2.279, 11.043], [8.828, 3.955, 5.796], [6.67, 3.954, 9.146], [2.35, 8.626, 5.865], [1.227, 9.735, 6.2], [0.734, 7.67, 12.831], [9.86, 5.344, 12.526], [7.623, 1.512, 6.306], [4.268, 8.42, 10.095], [9.323, 7.994, 6.519], [3.345, 4.444, 9.328], [2.025, 3.406, 5.485], [4.542, 7.228, 9.03], [2.175, 1.933, 7.535], [2.865, 9.237, 10.254], [8.327, 1.117, 10.83], [0.866, 1.776, 9.78], [2.472, 2.078, 11.981], [5.944, 7.46, 8.212], [6.15, 8.318, 6.832], [5.093, 7.019, 15.403], [10.078, 6.86, 12.008], [0.055, 8.161, 9.471], [2.889, 0.189, 9.525], [8.635, 5.38, 7.947], [1.447, 2.0, 6.078], [7.3, 9.294, 10.856], [6.26, 7.91, 13.036], [7.588, 8.63, 12.334], [9.37, 3.99, 11.808], [1.45, 2.775, 10.948], [1.71, 0.561, 5.357], [4.206, 3.112, 9.512], [8.283, 9.507, 13.491], [3.375, 7.465, 6.315], [9.518, 6.581, 5.737], [7.313, 1.863, 11.918], [7.717, 8.217, 6.412], [4.235, 5.772, 9.696], [3.365, 7.484, 7.941], [2.111, 4.739, 6.461], [1.747, 8.914, 13.139], [8.258, 4.146, 8.922], [6.875, 0.624, 7.472], [3.033, 4.495, 7.756], [9.944, 7.774, 8.025], [6.7, 1.086, 13.157], [0.164, 3.035, 11.903], [5.924, 9.937, 6.924], [8.842, 2.826, 8.171], [9.783, 9.486, 10.039], [4.935, 7.755, 5.86], [0.576, 4.932, 6.959], [10.242, 9.147, 5.831], [1.634, 8.402, 9.632], [8.341, 10.23, 9.97], [5.736, 2.694, 9.535], [5.98, 1.523, 8.464], [10.365, 6.868, 10.423], [6.343, 7.8, 14.658], [9.02, 4.349, 10.296], [8.595, 7.421, 12.125], [1.67, 0.915, 8.688], [10.326, 1.927, 6.201], [8.086, 10.448, 8.317], [2.041, 4.149, 10.271], [7.622, 6.974, 15.218], [4.686, 3.757, 20.748], [4.363, 9.155, 20.142], [1.099, 4.789, 24.359], [6.426, 2.605, 16.82], [8.104, 6.234, 22.829], [8.968, 10.122, 16.051], [7.934, 4.462, 17.343], [9.686, 8.064, 20.192], [-0.162, 4.166, 19.488], [1.123, 1.692, 20.612], [6.347, 2.398, 22.353], [9.719, 2.357, 20.205], [1.092, 2.345, 24.296], [3.336, 3.56, 16.042], [2.848, 3.641, 23.936], [1.244, 6.436, 20.666], [6.349, 3.648, 23.94], [0.962, 9.096, 20.553], [4.602, 10.039, 24.356], [2.967, 2.444, 20.205], [9.846, 7.641, 22.338], [2.58, 8.118, 20.374], [8.102, 1.196, 20.76], [6.454, 6.004, 19.249], [6.425, 2.295, 20.254], [2.857, 1.626, 16.376], [6.352, 10.368, 22.542], [8.105, 10.046, 24.354], [6.198, 7.905, 20.076], [2.852, 5.112, 22.544], [2.463, 7.305, 18.474], [4.768, 10.513, 18.478], [9.849, 10.367, 22.532], [2.781, 4.289, 19.297], [2.847, 2.391, 22.348], [3.128, 1.359, 18.486], [4.602, 0.982, 22.834], [9.852, 8.895, 23.922], [1.1, 0.979, 22.821], [9.841, 2.395, 22.342], [7.855, 8.894, 20.034], [5.982, 9.405, 15.103], [8.319, 6.478, 20.745], [8.1, 2.353, 24.305], [4.602, 6.23, 22.832], [3.649, 9.651, 16.789], [2.854, 8.893, 23.926], [6.362, 7.646, 22.347], [2.856, 7.639, 22.343], [2.854, 10.364, 22.535], [4.596, 4.791, 24.364], [2.911, 8.57, 14.256], [6.432, 1.104, 18.567], [1.102, 7.598, 24.291], [4.622, 1.207, 20.596], [1.194, 5.558, 18.798], [8.482, 5.203, 19.122], [8.112, 7.602, 24.304], [6.351, 5.118, 22.55], [4.867, 1.403, 16.631], [8.1, 0.986, 22.827], [1.101, 6.225, 22.825], [3.907, 7.649, 17.044], [4.595, 2.348, 24.309], [0.797, 4.617, 16.947], [4.607, 7.599, 24.302], [8.101, 4.796, 24.36], [9.851, 5.112, 22.54], [4.444, 6.45, 20.601], [6.357, 8.896, 23.932], [9.848, 3.642, 23.932], [1.103, 10.039, 24.346], [0.432, 4.095, 15.265], [7.523, 0.251, 14.555], [5.503, 8.414, 18.147], [10.042, 9.251, 18.431], [0.909, 10.239, 13.567], [9.491, 1.559, 18.312], [1.15, 2.403, 14.925], [8.13, 3.187, 12.46], [5.961, 4.337, 15.62], [9.184, 4.345, 14.979], [1.244, 5.137, 14.256], [4.402, 5.613, 17.728], [4.1, 5.07, 15.329], [1.833, 1.27, 13.432], [7.985, 3.62, 20.224], [2.862, 6.254, 15.888], [2.61, 9.381, 11.838], [4.129, 9.779, 14.85], [10.002, 0.105, 17.341], [4.817, 5.021, 19.364], [7.669, 5.228, 15.682], [3.975, 4.943, 13.674], [7.61, 1.694, 15.689], [3.342, 0.905, 14.562], [1.145, 0.478, 16.758], [5.779, 3.569, 18.636]]}, "run_times": ["melt and quench of 2 cells with the learned potential PET-MAD, 64 runs (170 atoms): 2,516 to 6,238 s each on 4 vCPUs (AMD EPYC, Intel Xeon).", "r²SCAN relaxation, 128 runs (170 atoms): 104 to 777 s each on 16 vCPUs (AMD EPYC, Intel Xeon).", "HSE06 single point, 4 runs (170 atoms): 717 to 987 s each on 16 vCPUs (AMD EPYC, Intel Xeon)."]}